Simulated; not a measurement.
{"formula": "Ti2Ta3B6", "space_group": "Cmmm", "property": "optical response and colour of a metal", "method": {"name": "r²SCAN", "program": "dft", "known_error": "In our tests on 21 metals, its reflectance near 633 nm missed the measured one by 4 percentage points in the median, but by 19 to 28 in copper, TiN and AuAl₂, and in an earlier test by 38 in VN."}, "notes": ["The spectrum is that of independent particles, without local fields or spin–orbit coupling. The free electrons' damping isn't calculated, but taken as 0.1 eV. The transitions between bands are smeared by 0.1 eV, and their lifetimes, which would smooth peaks and dips, are left out.", "A reflectance is a flat surface's at normal incidence, and the colour is that of its mirror reflection in daylight. They and ε are means over polarisations. The film is free-standing and has that mean ε, and the sunlight is AM1.5G. The sphere is far smaller than the wavelength, and a value for a range is a mean over photon energy.", "The lowest plasmon is taken as the first energy at which ε₁ rises through zero with an ε₂ under 2, or under 5 if that zero is sharp. The strongest peak of energy loss can lie far higher. Over 8 eV ε₁ often grazes zero, so the plasmon can be many eV wide, and another zero could have counted. Its energy hasn't been tested against measurement."], "values": {"unscreened_plasma_energy_of_free_electrons_eV": 3.79, "least_unscreened_plasma_energy_over_polarisations_eV": 3.17, "polarisation_of_plasmon_and_onset": "along a", "lowest_plasmon_eV": 22.63, "interband_onset_eV": null, "reflectance_percent": {"450 nm": 45, "550 nm": 49, "633 nm": 51, "650 nm": 52}, "permittivity_at_633_nm": {"ε1": 1.9, "ε2": 19}, "interband_ε2": {"0.5 eV": 51, "0.75 eV": 45, "1 eV": 36, "1.25 eV": 30, "1.5 eV": 27, "2 eV": 18, "3 eV": 15, "5 eV": 11}, "colour_CIELAB": {"L*": 75, "a*": 1, "b*": 4, "C*": 4}, "sunlight_absorbed_by_an_opaque_piece_percent": 45, "daylight_through_a_10_nm_film_percent": 26, "width_of_hyperbolic_range_eV": 0.0, "absorption_of_a_small_sphere_in_water_um2_per_um3": {"400 to 700 nm": 13, "700 to 1350 nm": 5.0}, "mean_interband_ε2_from_800_to_2500_nm": 37}, "structure": {"cell": {"a": 3.092, "b": 22.497, "c": 3.27}, "sites": [["Ti", "4i", 0, 0.3864, 0], ["Ta", "2a", 0, 0, 0], ["Ta", "4j", 0, 0.1931, 0.5], ["B", "4i", 0, 0.2727, 0], ["B", "4j", 0, 0.0822, 0.5], ["B", "4j", 0, 0.4597, 0.5]], "relaxed_in": "r²SCAN", "starting_structure": "a calculated one from the Open Quantum Materials Database"}, "ground_state": {"method": "r²SCAN", "program": "dft", "energy_above_hull_meV_per_atom": 26, "magnetic_order": "none"}, "notes_on_the_results": {"notes": ["The free electrons' plasma energy is 3.79 eV (4.6 along a, 3.2 along b and 3.4 along c). The plasmon is given for light polarised along a, where the crystal conducts best. That polarisation's ε₁ first rises through zero at 1.71 eV, but with an ε₂ of 18 that is too damped to count as a plasmon. The lowest zero that is sharp, or has little loss, is the plasmon at 22.63 eV.", "For light polarised along a, the ε₂ of the transitions between bands is already over 1 at 0.3 eV, the lowest energy that is looked at, so no onset is given. A clear window, in which it stays under 1 just above the plasmon, is looked for only where the plasmon lies under 5 eV.", "At 633 nm, by axis, ε is 4.0 + 17i along a, −1.7 + 21i along b and 3.3 + 19i along c. Depending on the polarisation, it reflects 48% along a, 56% along b and 50% along c, a contrast of 8 points.", "The absorption of a small sphere of it in water has no strong, clear peak between 0.5 and 5 eV, but rises to 44 μm² per μm³ by 5 eV. The sphere's plasmon needs ε₁ near −3.5 and a small ε₂.", "From 4.64 eV to 7.38 eV, ε₁ is negative for one polarisation and positive for another, and that is the widest of several such stretches. But to count as hyperbolic it has to be larger in size than ε₂ in both, and no such range is 0.05 eV wide. Within that stretch it comes nearest at 6.64 eV, where ε is 0.66 + 8.2i along a, 1.5 + 8.1i along b and −0.80 + 8.5i along c."]}, "run_times": {"this_property": ["r²SCAN single point with independent-particle optics (11 atoms, 630 k-points, 315-point k-mesh for the optics, 106 bands, k·p interpolation between the k-points): 1.8 min on 4 vCPUs (Intel Xeon)."]}}